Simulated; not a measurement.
{"material": "RhO₂ on ZnO(0001)", "family": "contacts to zinc oxide and gallium oxide", "design": {"semiconductor": "ZnO", "face": "(0001)", "contact": "RhO2"}, "name": "RhO₂ on ZnO(0001)", "semiconductor": "ZnO", "semiconductor_face": "(0001)", "contact": "RhO2", "contact_structure": "relaxed from COD 1538934", "contact_space_group": "P4_2/mnm", "spin": "none, so any magnetic order is left out", "terminating_element": null, "segregated_element": null, "method": "Periodic cells of alternating semiconductor and contact, each with two interfaces and its own orientation of the contact, which takes the strain. The learned potential PET-MAD chose each cell's endings and arrangement. Our DFT code then relaxed all but the semiconductor's middle in r²SCAN (PAW, 480 eV). A barrier joins r²SCAN's Fermi level to the bulk's HSE06 band edges through the electrostatic potential in that middle, with spin–orbit coupling in the valence edge. It is the named face's, and the interface energy is the mean of that face's and the opposite one's. The interface energy is against the bulk semiconductor and the strained contact, whose strain energy is the learned potential's, at the chemical potentials given, which are in the middle of any range that is left free, and against the pure element for any added atoms. That with no reservoir has each cell at the potentials that favour it least, of those that the two crystals allow. A relaxation has settled once its forces are under 0.12 eV/Å and the next step promises under 0.03 eV, or once they are under 0.35 eV/Å and two steps have gained under 0.03 eV.", "check_against_measurements": {"summary": "This method failed its comparison with measurements on such contacts. Against published electron barriers of 28 contacts on ZnO and β-Ga₂O₃, it was 0.57 eV off (root mean square), and 0.28 eV too low on average. The difference between two contacts was 0.75 eV off, which is worse than the 0.25 eV of predicting none, as it makes barriers vary with the metal far more than measured ones do. Compounds and interface energies are unchecked. That comparison came before the search was made to favour stoichiometric faces, and a rerun of most of its cases was still worse than predicting none. The calculated gaps of ZnO and β-Ga₂O₃ are only 2.50 and 4.19 eV, against a measured 3.35 (as quoted in Allen's thesis, University of Canterbury, 2008) and 4.88 (as quoted by Mock et al., Physical Review B 96, 245205, 2017), so hole barriers are probably too low. So these values are this method's, and aren't known to be a real contact's.", "properties": {}}, "notes": ["with one cell, the barrier is that of the arrangement found, and another search could give a different one", "on this polar face the barrier is rough, as the potential's slope in the semiconductor's middle is followed in a straight line to the face", "every interface is clean and at 0 K; the search lets the outer 3 to 4 Å of each crystal mix, which for a reactive metal can take up most or all of the contact, as that may be only 11 Å thick", "the search is short and can miss the lowest arrangement, and the barriers have no image lowering or band bending", "the k-mesh is shifted to leave out the zone's centre, so states at a band's very edge aren't sampled; a negative barrier means that the Fermi level lies in the band, and its size is rough", "VASP supplied the band edges' small steps from the k-mesh to the true extrema, and the spin–orbit shift", "the search could add or remove outer atoms, so the element that meets the contact needn't be the one that usually ends this face"], "electron_barrier_eV": 1.55, "hole_barrier_eV": 0.95, "hse06_band_gap_eV": 2.5, "interface_energy_J_per_m2": 1.61, "interface_energy_with_no_reservoir_J_per_m2": 1.61, "values_are": "means over the cells", "cells_without_a_result": 0, "barrier_standard_error_eV": 0.27, "barrier_standard_error_is": "from the 0.27 eV by which such a contact's cells usually scatter", "chemical_potentials_against_the_elements_eV": {"Zn": -2.56, "O": -0.71, "Rh": -1.43}, "cells": [{"contact_face": "(101)", "contact_strains_percent": [3.0, -3.7], "area_angstrom2": 72.7, "formula": "O132Rh30Zn72", "electron_barrier_eV": 1.55, "hole_barrier_eV": 0.95, "interface_energy_J_per_m2": 1.61, "rough_electron_barrier_at_the_opposite_face_eV": -0.03, "k_mesh": [6, 2, 1], "largest_force_eV_per_angstrom": 0.028, "relaxation_settled": true, "thickest_mixed_layer_angstrom": 0.0, "contact_atoms": 90, "contact_atoms_over_3.6_angstrom_from_the_semiconductors": 46, "structure_from_the_learned_potential": {"lattice_angstrom": [[0.0, 5.61, 0.0], [-12.955, 0.0, 0.0], [-1.616, 1.106, 36.39]], "species": ["O", "O", "O", "O", "O", "O", "Rh", "Rh", "Rh", "Rh", "Rh", "Rh", "O", "O", "O", "O", "O", "O", "O", "O", "O", "O", "O", "O", "Zn", "Zn", "Zn", "Zn", "Zn", "Zn", "Zn", "Zn", "O", "O", "O", "O", "O", "O", "O", "O", "Zn", "Zn", "Zn", "Zn", "Zn", "Zn", "Zn", "Zn", "O", "O", "O", "O", "O", "O", "O", "O", "Zn", "Zn", "Zn", "Zn", "Zn", "Zn", "Zn", "Zn", "O", "O", "O", "O", "O", "O", "O", "O", "Zn", "Zn", "Zn", "Zn", "Zn", "Zn", "Zn", "Zn", "O", "O", "O", "O", "O", "O", "O", "O", "Zn", "Zn", "Zn", "Zn", "Zn", "Zn", "Zn", "Zn", "O", "O", "O", "O", "O", "O", "O", "O", "Zn", "Zn", "Zn", "Zn", "Zn", "Zn", "Zn", "Zn", "O", "O", "O", "O", "O", "O", "O", "O", "Zn", "Zn", "Zn", "Zn", "Zn", "Zn", "Zn", "Zn", "O", "O", "O", "O", "O", "O", "O", "O", "Zn", "Zn", "Zn", "Zn", "Zn", "Zn", "Zn", "Zn", "O", "O", "O", "O", "O", "O", "O", "O", "Zn", "Zn", "Zn", "Zn", "Zn", "Zn", "Zn", "Zn", "O", "O", "O", "O", "O", "O", "O", "O", "Rh", "Rh", "Rh", "Rh", "Rh", "Rh", "O", "O", "O", "O", "O", "O", "O", "O", "O", "O", "O", "O", "Rh", "Rh", "Rh", "Rh", "Rh", "Rh", "O", "O", "O", "O", "O", "O", "O", "O", "O", "O", "O", "O", "Rh", "Rh", "Rh", "Rh", "Rh", "Rh", "O", "O", "O", "O", "O", "O", "O", "O", "O", "O", "O", "O", "Rh", "Rh", "Rh", "Rh", "Rh", "Rh", "O", "O", "O", "O", "O", "O"], "cartesian_positions_angstrom": [[-5.222, 2.89, -16.024], [-9.354, 0.087, -16.025], [-5.049, 0.075, -16.049], [-9.53, 2.876, -16.047], [-0.942, 2.843, -16.04], [-0.681, 0.041, -16.041], [-10.538, 4.362, -15.237], [-4.037, 1.558, -15.235], [-6.2, 4.355, -15.179], [-8.374, 1.55, -15.177], [-1.923, 4.366, -15.224], [-12.652, 1.562, -15.222], [-11.779, 3.127, -14.506], [-2.799, 0.318, -14.509], [-7.337, 0.14, -14.285], [-7.238, 2.945, -14.285], [-11.547, 0.19, -14.336], [-3.026, 2.993, -14.333], [-9.384, 1.696, -13.368], [-5.19, 4.503, -13.37], [-4.736, 1.363, -13.303], [-9.836, 4.167, -13.306], [-1.391, 4.454, -13.232], [-0.226, 1.648, -13.23], [-1.771, 2.614, -12.826], [-12.8, 5.417, -12.825], [-11.191, 2.629, -12.781], [-3.377, 5.438, -12.779], [-8.259, 3.172, -12.71], [-6.312, 0.369, -12.711], [-4.906, 2.964, -12.477], [-9.655, 0.154, -12.476], [-11.312, 2.75, -10.841], [-3.26, 5.555, -10.84], [-1.686, 2.697, -10.825], [-12.886, 5.501, -10.825], [-8.087, 2.924, -10.787], [-6.485, 0.119, -10.788], [-4.869, 2.855, -10.576], [-9.702, 0.049, -10.575], [-1.601, 4.593, -10.263], [-0.016, 1.788, -10.264], [-11.322, 4.599, -10.101], [-3.251, 1.794, -10.101], [-4.882, 4.762, -10.058], [-9.691, 1.957, -10.058], [-6.533, 1.95, -10.043], [-8.038, 4.754, -10.042], [-1.619, 4.653, -8.25], [0.002, 1.848, -8.251], [-11.333, 4.651, -8.14], [-3.239, 1.846, -8.14], [-4.864, 4.702, -8.109], [-9.708, 1.897, -8.11], [-6.495, 1.895, -8.097], [-8.077, 4.7, -8.097], [-1.597, 2.795, -7.565], [-0.02, 5.6, -7.565], [-9.735, 0.008, -7.509], [-4.838, 2.813, -7.509], [-3.194, 5.585, -7.508], [-11.38, 2.78, -7.508], [-6.466, 0.03, -7.449], [-8.107, 2.834, -7.449], [-9.727, 0.004, -5.538], [-11.351, 2.8, -5.541], [-6.473, 0.01, -5.498], [-8.101, 2.814, -5.498], [-3.223, -0.004, -5.541], [-4.847, 2.81, -5.538], [-0.006, -0.002, -5.581], [-1.612, 2.803, -5.581], [-11.349, 4.674, -4.909], [-0.012, 1.855, -4.905], [-8.107, 4.692, -4.89], [-9.73, 1.872, -4.897], [-4.844, 4.677, -4.896], [-6.468, 1.887, -4.89], [-1.607, 4.66, -4.905], [-3.225, 1.869, -4.908], [-11.336, 4.675, -2.929], [0.0, 1.87, -2.929], [-8.097, 4.675, -2.929], [-9.716, 1.87, -2.929], [-4.858, 4.675, -2.929], [-6.478, 1.87, -2.929], [-1.619, 4.675, -2.929], [-3.239, 1.87, -2.929], [-9.716, 0.0, -2.296], [-11.336, 2.805, -2.296], [-6.478, 0.0, -2.296], [-8.097, 2.805, -2.296], [-3.239, 0.0, -2.296], [-4.858, 2.805, -2.296], [0.0, 0.0, -2.296], [-1.619, 2.805, -2.296], [-9.716, 0.0, -0.316], [-11.336, 2.805, -0.316], [-6.478, 0.0, -0.316], [-8.097, 2.805, -0.316], [-3.239, 0.0, -0.316], [-4.858, 2.805, -0.316], [0.0, 0.0, -0.316], [-1.619, 2.805, -0.316], [-11.336, 4.675, 0.316], [0.0, 1.87, 0.316], [-8.097, 4.675, 0.316], [-9.716, 1.87, 0.316], [-4.858, 4.675, 0.316], [-6.478, 1.87, 0.316], [-1.619, 4.675, 0.316], [-3.239, 1.87, 0.316], [-11.336, 4.675, 2.296], [0.0, 1.87, 2.296], [-8.097, 4.675, 2.296], [-9.716, 1.87, 2.296], [-4.858, 4.675, 2.296], [-6.478, 1.87, 2.296], [-1.619, 4.675, 2.296], [-3.239, 1.87, 2.296], [-9.716, 0.0, 2.929], [-11.336, 2.805, 2.929], [-6.478, 0.0, 2.929], [-8.097, 2.805, 2.929], [-3.239, 0.0, 2.929], [-4.858, 2.805, 2.929], [0.0, 0.0, 2.929], [-1.619, 2.805, 2.929], [-9.683, 0.018, 4.913], [-11.32, 2.762, 4.912], [-6.492, -0.044, 4.913], [-8.129, 2.823, 4.913], [-3.285, 0.015, 4.872], [-4.852, 2.816, 4.893], [-0.006, 0.011, 4.893], [-1.573, 2.82, 4.872], [-11.322, 4.661, 5.446], [-0.003, 1.87, 5.59], [-8.109, 4.668, 5.641], [-9.703, 1.864, 5.641], [-4.854, 4.674, 5.591], [-6.492, 1.856, 5.447], [-1.661, 4.69, 5.492], [-3.198, 1.884, 5.493], [-1.774, 4.784, 7.406], [-3.083, 1.978, 7.407], [-6.494, 1.825, 7.379], [-11.318, 4.632, 7.378], [-0.02, 1.834, 7.591], [-4.838, 4.637, 7.593], [-8.142, 4.657, 7.656], [-9.67, 1.852, 7.656], [-0.043, 5.553, 8.026], [-4.816, 2.747, 8.028], [-11.39, 2.834, 8.198], [-6.424, 5.637, 8.2], [-9.833, 5.559, 8.222], [-7.981, 2.754, 8.222], [-1.586, 3.012, 8.251], [-3.271, 0.206, 8.252], [-0.136, 4.169, 9.37], [-4.727, 1.359, 9.37], [-10.766, 5.593, 10.072], [-7.052, 2.788, 10.074], [-11.018, 2.813, 10.126], [-6.806, 0.011, 10.126], [-2.455, 2.844, 10.129], [-2.405, 0.04, 10.13], [-12.054, 4.278, 10.952], [-5.762, 1.473, 10.952], [-3.452, 4.289, 11.004], [-1.405, 1.485, 11.006], [-7.847, 4.293, 11.044], [-9.97, 1.488, 11.045], [-4.755, 3.008, 11.762], [-0.107, 0.202, 11.764], [-0.329, 2.979, 11.824], [-4.538, 0.17, 11.827], [-9.001, 2.994, 11.899], [-8.82, 0.188, 11.902], [-6.697, 1.703, 12.688], [-11.12, 4.505, 12.69], [-10.981, 1.74, 12.692], [-6.837, 4.54, 12.691], [-2.363, 1.738, 12.673], [-2.498, 4.538, 12.673], [-12.125, 0.382, 13.503], [-5.688, 3.187, 13.502], [-3.536, 0.394, 13.511], [-1.323, 3.199, 13.513], [-7.842, 0.406, 13.57], [-9.971, 3.211, 13.572], [-4.7, 4.694, 14.368], [-8.988, 4.688, 14.431], [-0.357, 4.698, 14.368], [-4.505, 1.892, 14.369], [-8.829, 1.882, 14.432], [-0.162, 1.888, 14.371], [-2.321, 3.393, 15.217], [-6.651, 3.393, 15.23], [-10.965, 3.405, 15.26], [-2.539, 0.586, 15.217], [-6.849, 0.598, 15.26], [-11.164, 0.585, 15.232], [-3.51, 2.088, 16.067], [-7.827, 2.094, 16.112], [-12.141, 2.086, 16.081], [-5.67, 4.89, 16.081], [-9.984, 4.899, 16.113], [-1.347, 4.893, 16.068], [-4.698, 0.785, 16.923], [-9.002, 0.782, 16.967], [-0.382, 0.788, 16.914], [-4.478, 3.591, 16.916], [-8.813, 3.585, 16.968], [-0.162, 3.588, 16.925], [-2.314, 5.077, 17.776], [-6.651, 5.088, 17.792], [-10.959, 5.098, 17.802], [-2.544, 2.27, 17.777], [-6.852, 2.291, 17.802], [-11.161, 2.28, 17.793], [-3.504, 3.779, 18.623], [-7.825, 3.788, 18.671], [-12.132, 3.782, 18.63], [-5.678, 0.978, 18.631], [-9.983, 0.983, 18.672], [-1.35, 0.975, 18.624], [-4.728, 2.508, 19.435], [-8.993, 2.467, 19.528], [-0.389, 2.484, 19.444], [-4.47, 5.287, 19.446], [-8.82, 5.269, 19.53], [-0.132, 5.31, 19.437]]}, "structure_relaxed_in_r2scan": {"lattice_angstrom": [[0.0, 5.61, 0.0], [-12.955, 0.0, 0.0], [-1.62, 1.188, 36.413]], "species": ["O", "O", "O", "O", "O", "O", "Rh", "Rh", "Rh", "Rh", "Rh", "Rh", "O", "O", "O", "O", "O", "O", "O", "O", "O", "O", "O", "O", "Zn", "Zn", "Zn", "Zn", "Zn", "Zn", "Zn", "Zn", "O", "O", "O", "O", "O", "O", "O", "O", "Zn", "Zn", "Zn", "Zn", "Zn", "Zn", "Zn", "Zn", "O", "O", "O", "O", "O", "O", "O", "O", "Zn", "Zn", "Zn", "Zn", "Zn", "Zn", "Zn", "Zn", "O", "O", "O", "O", "O", "O", "O", "O", "Zn", "Zn", "Zn", "Zn", "Zn", "Zn", "Zn", "Zn", "O", "O", "O", "O", "O", "O", "O", "O", "Zn", "Zn", "Zn", "Zn", "Zn", "Zn", "Zn", "Zn", "O", "O", "O", "O", "O", "O", "O", "O", "Zn", "Zn", "Zn", "Zn", "Zn", "Zn", "Zn", "Zn", "O", "O", "O", "O", "O", "O", "O", "O", "Zn", "Zn", "Zn", "Zn", "Zn", "Zn", "Zn", "Zn", "O", "O", "O", "O", "O", "O", "O", "O", "Zn", "Zn", "Zn", "Zn", "Zn", "Zn", "Zn", "Zn", "O", "O", "O", "O", "O", "O", "O", "O", "Zn", "Zn", "Zn", "Zn", "Zn", "Zn", "Zn", "Zn", "O", "O", "O", "O", "O", "O", "O", "O", "Rh", "Rh", "Rh", "Rh", "Rh", "Rh", "O", "O", "O", "O", "O", "O", "O", "O", "O", "O", "O", "O", "Rh", "Rh", "Rh", "Rh", "Rh", "Rh", "O", "O", "O", "O", "O", "O", "O", "O", "O", "O", "O", "O", "Rh", "Rh", "Rh", "Rh", "Rh", "Rh", "O", "O", "O", "O", "O", "O", "O", "O", "O", "O", "O", "O", "Rh", "Rh", "Rh", "Rh", "Rh", "Rh", "O", "O", "O", "O", "O", "O"], "cartesian_positions_angstrom": [[-5.277, 2.843, -15.986], [-9.297, 0.038, -15.986], [-4.98, 0.027, -16.021], [-9.594, 2.831, -16.022], [-0.99, 2.815, -16.019], [-0.629, 0.01, -16.019], [-10.542, 4.361, -15.229], [-4.031, 1.556, -15.229], [-6.196, 4.357, -15.175], [-8.378, 1.552, -15.174], [-1.923, 4.379, -15.225], [-12.651, 1.574, -15.225], [-11.818, 3.163, -14.523], [-2.755, 0.358, -14.523], [-7.269, 0.195, -14.312], [-7.305, 3.0, -14.312], [-11.502, 0.229, -14.349], [-3.071, 3.034, -14.349], [-9.364, 1.696, -13.357], [-5.21, 4.501, -13.357], [-4.701, 1.349, -13.282], [-9.872, 4.153, -13.282], [-1.406, 4.462, -13.225], [-0.212, 1.657, -13.224], [-1.778, 2.608, -12.852], [-12.795, 5.413, -12.852], [-11.206, 2.608, -12.797], [-3.367, 5.414, -12.796], [-8.273, 3.186, -12.695], [-6.3, 0.381, -12.695], [-4.867, 2.963, -12.483], [-9.704, 0.157, -12.483], [-11.317, 2.747, -10.838], [-3.256, 5.552, -10.838], [-1.69, 2.691, -10.831], [-12.883, 5.496, -10.832], [-8.087, 2.931, -10.771], [-6.486, 0.126, -10.771], [-4.864, 2.856, -10.567], [-9.708, 0.051, -10.566], [-1.598, 4.588, -10.272], [-0.02, 1.783, -10.272], [-11.324, 4.595, -10.1], [-3.249, 1.79, -10.1], [-4.877, 4.763, -10.059], [-9.696, 1.958, -10.059], [-6.527, 1.961, -10.038], [-8.045, 4.766, -10.037], [-1.619, 4.652, -8.255], [0.001, 1.847, -8.255], [-11.334, 4.65, -8.138], [-3.239, 1.845, -8.138], [-4.864, 4.707, -8.109], [-9.709, 1.902, -8.109], [-6.497, 1.9, -8.092], [-8.076, 4.704, -8.092], [-1.597, 2.795, -7.568], [-0.021, 5.6, -7.568], [-9.736, 0.013, -7.51], [-4.837, 2.818, -7.51], [-3.191, 5.585, -7.508], [-11.382, 2.78, -7.508], [-6.465, 0.035, -7.446], [-8.108, 2.84, -7.446], [-9.728, 0.003, -5.539], [-11.353, 2.798, -5.541], [-6.472, 0.008, -5.496], [-8.102, 2.813, -5.496], [-3.221, -0.007, -5.541], [-4.846, 2.808, -5.539], [-0.007, -0.004, -5.583], [-1.611, 2.801, -5.583], [-11.35, 4.673, -4.907], [-0.013, 1.853, -4.902], [-8.107, 4.693, -4.888], [-9.731, 1.871, -4.894], [-4.843, 4.676, -4.894], [-6.467, 1.888, -4.888], [-1.606, 4.658, -4.902], [-3.224, 1.868, -4.907], [-11.336, 4.675, -2.929], [0.0, 1.87, -2.929], [-8.097, 4.675, -2.929], [-9.716, 1.87, -2.929], [-4.858, 4.675, -2.929], [-6.478, 1.87, -2.929], [-1.619, 4.675, -2.929], [-3.239, 1.87, -2.929], [-9.716, 0.0, -2.296], [-11.336, 2.805, -2.296], [-6.478, 0.0, -2.296], [-8.097, 2.805, -2.296], [-3.239, 0.0, -2.296], [-4.858, 2.805, -2.296], [0.0, 0.0, -2.296], [-1.619, 2.805, -2.296], [-9.716, 0.0, -0.316], [-11.336, 2.805, -0.316], [-6.478, 0.0, -0.316], [-8.097, 2.805, -0.316], [-3.239, 0.0, -0.316], [-4.858, 2.805, -0.316], [0.0, 0.0, -0.316], [-1.619, 2.805, -0.316], [-11.336, 4.675, 0.316], [0.0, 1.87, 0.316], [-8.097, 4.675, 0.316], [-9.716, 1.87, 0.316], [-4.858, 4.675, 0.316], [-6.478, 1.87, 0.316], [-1.619, 4.675, 0.316], [-3.239, 1.87, 0.316], [-11.336, 4.675, 2.296], [0.0, 1.87, 2.296], [-8.097, 4.675, 2.296], [-9.716, 1.87, 2.296], [-4.858, 4.675, 2.296], [-6.478, 1.87, 2.296], [-1.619, 4.675, 2.296], [-3.239, 1.87, 2.296], [-9.716, 0.0, 2.929], [-11.336, 2.805, 2.929], [-6.478, 0.0, 2.929], [-8.097, 2.805, 2.929], [-3.239, 0.0, 2.929], [-4.858, 2.805, 2.929], [0.0, 0.0, 2.929], [-1.619, 2.805, 2.929], [-9.68, 0.022, 4.915], [-11.322, 2.757, 4.915], [-6.492, -0.048, 4.915], [-8.134, 2.827, 4.915], [-3.286, 0.012, 4.872], [-4.849, 2.808, 4.893], [-0.01, 0.003, 4.893], [-1.573, 2.817, 4.871], [-11.319, 4.662, 5.432], [-0.008, 1.863, 5.585], [-8.108, 4.671, 5.648], [-9.706, 1.866, 5.648], [-4.85, 4.668, 5.586], [-6.494, 1.857, 5.432], [-1.666, 4.685, 5.494], [-3.192, 1.88, 5.494], [-1.787, 4.777, 7.412], [-3.072, 1.972, 7.412], [-6.509, 1.843, 7.368], [-11.305, 4.648, 7.368], [-0.034, 1.812, 7.58], [-4.825, 4.617, 7.581], [-8.133, 4.672, 7.674], [-9.681, 1.867, 7.674], [-0.048, 5.539, 8.003], [-4.811, 2.734, 8.003], [-11.422, 2.844, 8.185], [-6.392, 5.649, 8.185], [-9.829, 5.571, 8.216], [-7.985, 2.766, 8.216], [-1.586, 3.005, 8.264], [-3.273, 0.2, 8.264], [-0.099, 4.117, 9.314], [-4.761, 1.312, 9.314], [-10.741, 5.515, 10.104], [-7.073, 2.71, 10.104], [-11.121, 2.695, 10.14], [-6.693, -0.11, 10.14], [-2.51, 2.796, 10.15], [-2.35, -0.008, 10.151], [-12.058, 4.23, 10.933], [-5.757, 1.425, 10.933], [-3.453, 4.248, 10.998], [-1.406, 1.444, 10.999], [-7.824, 4.252, 11.039], [-9.99, 1.447, 11.04], [-4.798, 3.009, 11.73], [-0.062, 0.204, 11.729], [-0.378, 2.985, 11.783], [-4.481, 0.18, 11.782], [-9.071, 3.002, 11.842], [-8.744, 0.197, 11.841], [-6.616, 1.627, 12.715], [-11.199, 4.432, 12.715], [-10.899, 1.646, 12.73], [-6.917, 4.45, 12.73], [-2.306, 1.681, 12.69], [-2.554, 4.485, 12.69], [-12.135, 0.354, 13.502], [-5.679, 3.158, 13.503], [-3.545, 0.374, 13.504], [-1.314, 3.179, 13.505], [-7.835, 0.391, 13.564], [-9.98, 3.196, 13.565], [-4.772, 4.728, 14.333], [-9.07, 4.728, 14.385], [-0.436, 4.739, 14.328], [-4.423, 1.934, 14.328], [-8.745, 1.923, 14.384], [-0.087, 1.923, 14.333], [-2.238, 3.342, 15.257], [-6.57, 3.341, 15.278], [-10.885, 3.356, 15.302], [-2.621, 0.537, 15.256], [-6.929, 0.551, 15.302], [-11.244, 0.536, 15.278], [-3.51, 2.103, 16.07], [-7.829, 2.109, 16.117], [-12.144, 2.096, 16.087], [-5.67, 4.902, 16.087], [-9.985, 4.914, 16.117], [-1.35, 4.908, 16.071], [-4.78, 0.864, 16.892], [-9.082, 0.859, 16.937], [-0.466, 0.865, 16.881], [-4.393, 3.67, 16.88], [-8.732, 3.664, 16.937], [-0.079, 3.669, 16.892], [-2.236, 5.066, 17.826], [-6.571, 5.074, 17.846], [-10.879, 5.086, 17.856], [-2.624, 2.261, 17.826], [-6.935, 2.281, 17.856], [-11.243, 2.27, 17.845], [-3.505, 3.832, 18.636], [-7.824, 3.839, 18.686], [-12.134, 3.836, 18.642], [-5.68, 1.031, 18.642], [-9.99, 1.034, 18.686], [-1.354, 1.027, 18.636], [-4.804, 2.62, 19.414], [-9.069, 2.572, 19.508], [-0.471, 2.597, 19.42], [-4.388, 5.401, 19.42], [-8.745, 5.376, 19.508], [-0.055, 5.424, 19.414]]}}], "run_times": ["structure search with the learned potential PET-MAD (234 atoms): 1,192 s on 16 vCPUs (AMD EPYC).", "r²SCAN relaxation in our DFT code (234 atoms): 277 s on 16 vCPUs (AMD EPYC).", "r²SCAN single point in our DFT code (234 atoms): 1,203 s on 16 vCPUs (AMD EPYC)."]}